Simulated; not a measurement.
{"formula": "Cu2GeS3", "space_group": "Cc", "property": "point defect", "of": {"defect": "interstitial S"}, "method": {"name": "r²SCAN supercell at one k-point, searched from several starting structures in PBEsol, corrected for its size, and set against HSE06's band edges", "program": "VASP 6.6.1, with our DFT code for the band edges and the permittivity, and pydefect 0.10.1 for the correction", "known_error": "This sort of defect wasn't checked systematically, but donors' levels deeper than 0.1 eV were 0.4 eV from measured ones on average, and anion vacancies' 0.6 eV; formation energies were 0.5 eV off for Schottky and Frenkel pairs, nearly all in halides, and a like calculation of neutral oxygen vacancies was 0.8 eV off."}, "notes": ["Charges from 0 to −2 were calculated, in a supercell of 48 atoms whose images lie 9.8 Å apart. There, at one mean-value k-point, away from Γ, VASP relaxed nine defect structures with PBEsol, and then, with r²SCAN, the best at each charge that the defect held. A relaxation stops, often at its first step in the second functional, once it is predicted to gain under 4 meV more in the first or 8 meV in the second, and that gain is counted. One that runs out of steps may have up to 50 meV left. The size correction (after Kumagai and Oba) uses a static permittivity of 10.9 to 13.5 by axis, from our DFT code's perturbation theory with r²SCAN. That functional gives this crystal a direct gap of only 0.43 eV, so the permittivity is a rough one, from a coarse k-mesh that avoids the points of high symmetry.", "Only its likeliest places were calculated, so a lower one may have been missed. Only the nearest neighbours are listed, so longer bonds may be left out.", "The remaining notes are on the crystal's structure and ground state.", "r²SCAN puts Cu's and Ag's filled d levels too high, so such a compound's gap is typically 0.6 to 1.1 eV too narrow, and can close."], "values": {"host_band_gap_eV": 1.19, "stable_charges": [0], "further_charges_may_be_stable": true, "transition_levels": [], "formation_energy_with_fermi_level_at_valence_band_top_eV": {"0": 2.64, "-2": 5.26}, "formation_energy_with_fermi_level_in_mid_gap_eV": 2.64, "growth_for_these_energies": {"favours_the_defect": "most", "chemical_potentials_from_elements_at_0_K_eV": {"S": -0.6}, "in_equilibrium_with": ["the phases into which the crystal would decompose, in its place", "solid GeS₂ from the Materials Project", "solid Cu₅Ge₂S₇ (structure by analogy)"]}}, "structure": {"cell": {"a": 6.423, "b": 11.211, "c": 6.443, "beta": 109.05}, "sites": [["Cu", "4a", 0, 0.0848, 0], ["Cu", "4a", 0.0043, 0.2521, 0.4993], ["Ge", "4a", 0.02, 0.4126, 0.0186], ["S", "4a", 0.3796, 0.0824, 0.1328], ["S", "4a", 0.3807, 0.2471, 0.6259], ["S", "4a", 0.384, 0.4155, 0.1243]], "relaxed_in": "r²SCAN", "starting_structure": "a calculated one from the Materials Project"}, "ground_state": {"method": "r²SCAN", "program": "our DFT code", "energy_above_hull_meV_per_atom": 9, "magnetic_order": "none"}, "notes_on_the_results": {"notes": ["Aligned by the mean electrostatic potential, HSE06's valence-band top lies 0.62 eV below r²SCAN's, and its conduction-band bottom 0.12 eV above r²SCAN's, whose gap is 0.45 eV with the supercell's settings. Unless it is said below, a deep level stays put while those edges move, so its depth changes by that edge's shift.", "The defect is neutral at every Fermi level, with no level in the gap. No negative state was found to be stable in the gap (though the crossing (0/−2) lies only 0.12 eV inside the conduction band).", "At a charge of 0, it has 1 S at 2.02 Å and 1 Ge at 2.21 Å, and one S atom has moved 0.8 Å away from it.", "At a charge of −2 it or the atoms near it can rearrange, but the best such structure that was found misses being stable by 0.24 eV where it comes nearest: it has 2 Ge at 2.25 to 2.29 Å and 1 Cu at 2.28 Å, and one S atom has moved 1.4 Å away from it.", "These energies put the crystal 9 meV per atom above its competing phases of other formulas, which is within the functional's error, so it is taken as level with them, which narrows the chemical potentials' range or fixes them. From its element at 0 K, whatever else that would form, it costs 0.60 eV less.", "No run was made at a positive charge, since the search stops where PBEsol shows no level of the defect's own for more holes, so such a state isn't ruled out."]}, "run_times": {"this_property": ["Our DFT code, r²SCAN single point (12 atoms, 36 k-points): 11 s on 4 vCPUs (AMD EPYC).", "Our DFT code, HSE06 single point with band energies (12 atoms, 80 k-points, bands at 3 k-points): 2.4 min on 16 vCPUs (AMD EPYC).", "Our DFT code, r²SCAN single point with band energies (12 atoms, 100 k-points, bands at 4 k-points): 19 s on 4 vCPUs (AMD EPYC).", "Our DFT code, r²SCAN DFPT permittivity and Born charges with their ground state (12 atoms, 36 k-points): 2.9 min on 16 vCPUs (AMD EPYC).", "Our DFT code, r²SCAN DFPT Γ-point phonons with their ground state (12 atoms, 36 k-points): 16 min on 16 vCPUs (AMD EPYC).", "pydefect, finite-size charge corrections, 5 runs: 2 to 3 s each on 4 vCPUs (AMD EPYC), summing to 12 s.", "Its runs, timed or not, include those on the perfect crystal, and any on an element, but not those behind its hull of competing phases."]}}